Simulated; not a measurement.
{"title": "Mo dissolved in hexagonal VN", "series": ["Guests in hexagonal VN, between the sites", "Guests in hexagonal VN, on the V site", "Mo in conducting nitrides, between the sites", "Mo in conducting nitrides, on a metal's site"], "method": "Plane-wave PAW DFT in our DFT code, in a neutral periodic cell of the ideal crystal, of fixed size, at 0 K, with no zero-point energy or spin–orbit coupling. The learned potential PET-OMat-S 1.0 proposed starting structures, and gives none of the values. r²SCAN relaxed them with quicker settings: a 2×2×2 k-mesh, a smearing of 0.2 eV, coarser grids, larger cores for a host's late metals, and plane waves that fade out around 390 eV. r²SCAN's energies are single points at those structures, on a 6×6×6 mesh (interpolated from a coarser one) with that cutoff at 510 eV and a search for lower electronic and magnetic states, and are extrapolated from a smearing of 0.1 eV to none. PBEsol, RPBE and optB86b-vdW gave single points on the coarse mesh, with spin only where r²SCAN has moments and with those structures stretched to each one's own lattice, and take r²SCAN's correction for the mesh. As a second code, VASP repeated r²SCAN's single points on the coarse mesh, at 600 eV and with its own PAW datasets, and takes the same correction. It's left out where its run seems to have lost the guest's moment, or didn't converge.", "definitions": "A solution energy is that of putting one guest atom in the crystal, and is positive where that costs energy. The guest comes from body-centred cubic Mo. A removed host atom goes to a reservoir at either of two limits. Each is where the host meets that pure element (body-centred cubic V; N₂ gas) or, if that comes first, where the other element's vacancies cost nothing. Each method has its own limits, which are named as in r²SCAN. These are outer bounds, which ignore antisites, the host's other compounds and any that the guest would form. A relaxation volume is by how much the defect would swell the crystal at a fixed shape (which the bulk modulus also assumes), from the cell's pressure. The strain energy is roughly what that swelling would take off the solution energy, and hasn't been taken off. A route's highest saddle includes the making of any vacancy, and so is its activation energy in equilibrium, along its easiest direction. Routes and sites that aren't listed aren't compared, and may be lower.", "known_errors": "These solution energies haven't been checked against measurements. Interstitials' barriers in compounds haven't been checked against measurements. In compounds, activation energies were on average 51% off the measured ones, and 9 of 10 were too high. That misses our mark for the values. In tests, a final mesh 1.6 times as dense moved 9 solution energies by 0.03 eV on average (0.9% of their size, and 0.06 eV at most). Cells of twice the size moved 15 solution energies by 0.05 eV on average (1.4% of their size, and 0.19 eV at most). VASP in our DFT code's place moved 9 solution energies by 0.01 eV on average (0.3% of their size, and 0.03 eV at most).", "doubts": ["Some of these results are doubtful; see the notes after them."], "host": {"name": "hexagonal VN", "structure": "WC type", "space_group": "P-6m2 (187)", "r²SCAN lattice constants, Å": [2.728, 2.728, 2.633], "r²SCAN bulk modulus, GPa": 359, "supercell": "128 sites, at least 10.53 Å from their images", "formation energy, eV per atom": {"r²SCAN": -1.35, "PBEsol": -1.38, "RPBE": -0.97, "optB86b-vdW": -1.37, "r²SCAN in VASP": -1.36}, "r²SCAN mean Bader charges, e": {"V": 1.49, "N": -1.49}, "r²SCAN chemical potentials, in eV from the pure elements'": {"V-rich": {"V": 0.0, "N": -2.71}, "N-rich": {"V": -2.71, "N": 0.0}}}, "sites": {"on the V site": {"solution energy, eV": {"against pure V": {"r²SCAN": 1.29, "PBEsol": 1.19, "RPBE": 1.14, "optB86b-vdW": 1.19, "r²SCAN in VASP": 1.3}, "V-rich": {"r²SCAN": 1.29, "PBEsol": 1.19, "RPBE": 1.14, "optB86b-vdW": 1.19, "r²SCAN in VASP": 1.3}, "N-rich": {"r²SCAN": -1.41, "PBEsol": -1.57, "RPBE": -0.8, "optB86b-vdW": -1.54, "r²SCAN in VASP": -1.43}}, "agreement": "r²SCAN, PBEsol, RPBE and optB86b-vdW put its value against pure V from 1.14 to 1.29 eV, a spread of 12% of r²SCAN's value.", "in r²SCAN": {"guest's nearest atoms' distances, Å": {"N": [2.08, 2.08, 2.08, 2.08, 2.08, 2.08], "V": [2.66, 2.66]}, "guest's Bader charge, e": 1.47, "guest's Bader volume, Å³": 10.6, "guest's moment, μB": 0.0, "relaxation volume, Å³": 3.2, "those distances in the perfect crystal, Å": {"N": [2.05, 2.05, 2.05, 2.05, 2.05, 2.05], "V": [2.63, 2.63]}, "guest's distance from the site, Å": 0.0, "largest move of a host atom, Å": 0.03, "strain energy of the fixed cell, eV": 0.01, "atoms around the guest (x y z from it, Å)": "N 1.39 -0.80 -1.33; N 1.39 -0.80 1.33; N -1.39 -0.80 -1.33; N 0.00 1.60 -1.33; N 0.00 1.60 1.33; N -1.39 -0.80 1.33; V 0.00 0.00 -2.66; V 0.00 0.00 2.66; V -2.74 0.00 0.00; V -1.37 2.38 0.00; V -1.37 -2.38 0.00; V 1.37 2.38 0.00; V 1.37 -2.38 0.00; V 2.74 0.00 0.00; N 0.00 -3.15 -1.32; N 2.73 1.58 -1.32; N 0.00 -3.15 1.32; N 2.73 1.58 1.32; N -2.73 1.58 -1.32; N -2.73 1.58 1.32"}}, "added, as an interstitial": {"solution energy, eV": {"r²SCAN": 10.72, "PBEsol": 10.64, "RPBE": 10.03, "optB86b-vdW": 10.36, "r²SCAN in VASP": 10.73}, "agreement": "r²SCAN, PBEsol, RPBE and optB86b-vdW put it from 10.03 to 10.72 eV, a spread of 6% of r²SCAN's value.", "in r²SCAN": {"form": "The guest is on a site of V, 0.05 Å from its centre. An atom of V (2.9 Å from the guest) lies off the sites, 1.67 Å from an atom of N.", "guest's nearest atoms' distances, Å": {"N": [2.06, 2.1, 2.1, 2.1, 2.11, 2.11], "V": [2.66]}, "guest's Bader charge, e": 1.46, "guest's Bader volume, Å³": 11.0, "guest's moment, μB": 0.0, "relaxation volume, Å³": 22.4, "atoms around the guest (x y z from it, Å)": "N 0.00 1.15 1.71; N 1.38 -0.81 -1.35; N -1.38 -0.81 -1.35; N 0.00 1.62 -1.34; N 1.41 -0.87 1.31; N -1.41 -0.87 1.31; V 0.00 -0.01 -2.66; V -1.37 -2.39 -0.03; V 1.37 -2.39 -0.03; V -2.75 -0.03 -0.03; V 2.75 -0.03 -0.03; V 0.00 -0.23 2.76; V 0.00 2.69 1.06; V -1.67 2.44 -0.20; V 1.67 2.45 -0.20; N 0.00 -3.18 1.28; N -2.78 1.56 1.29; N 2.78 1.56 1.29; N 0.00 -3.16 -1.35; N 2.80 1.50 -1.43; N -2.80 1.50 -1.43", "strain energy of the fixed cell, eV": 0.52}}}, "compared": {"V-rich": {"lowest of these sites": {"r²SCAN": "V site", "PBEsol": "V site", "RPBE": "V site", "optB86b-vdW": "V site", "r²SCAN in VASP": "V site"}, "each route's highest saddle over the guest on its lowest site, eV": {"as an interstitial": {"r²SCAN": 11.85, "PBEsol": 12.04, "RPBE": 11.2, "optB86b-vdW": 11.63, "r²SCAN in VASP": 11.87}, "by V vacancies": {"r²SCAN": 7.43, "PBEsol": 7.43, "RPBE": 6.42, "optB86b-vdW": 7.3}}, "lowest of these routes": {"r²SCAN": "by V vacancies", "PBEsol": "by V vacancies", "RPBE": "by V vacancies", "optB86b-vdW": "by V vacancies"}}, "N-rich": {"lowest of these sites": {"r²SCAN": "V site", "PBEsol": "V site", "RPBE": "V site", "optB86b-vdW": "V site", "r²SCAN in VASP": "V site"}, "each route's highest saddle over the guest on its lowest site, eV": {"as an interstitial": {"r²SCAN": 14.56, "PBEsol": 14.8, "RPBE": 13.14, "optB86b-vdW": 14.36, "r²SCAN in VASP": 14.6}, "by V vacancies": {"r²SCAN": 4.72, "PBEsol": 4.67, "RPBE": 4.48, "optB86b-vdW": 4.56}}, "lowest of these routes": {"r²SCAN": "by V vacancies", "PBEsol": "by V vacancies", "RPBE": "by V vacancies", "optB86b-vdW": "by V vacancies"}}}, "notes_on_the_results": {"doubts": ["The route as an interstitial has doubts, which its own record lists."]}, "run_times": ["r²SCAN relaxation of the perfect supercell, in our DFT code (128 atoms): 50 s on 16 vCPUs (AMD EPYC).", "r²SCAN single points at the full cutoff, on the fine mesh with a search for lower electronic states, and on the coarse mesh, in our DFT code, 7 runs (128 to 129 atoms): 379 to 1,595 s each on 32 vCPUs (AMD EPYC, Intel Xeon).", "single points in PBEsol, RPBE, optB86b-vdW, in our DFT code, 3 runs (128 to 129 atoms): 97 to 1,093 s each on 8 vCPUs (AMD EPYC, AMD EPYC 9755, Intel Xeon).", "relaxations of a reference crystal or molecule in each functional, in our DFT code, 8 runs (1 to 2 atoms): 6 to 26 s each on 8 vCPUs (AMD EPYC).", "a search for single sites' forms with the learned potential PET-OMat-S 1.0, which only proposes structures (128 atoms): 48 s on 4 vCPUs (Intel Xeon).", "r²SCAN relaxations of one site, in our DFT code (128 atoms): 114 s on 8 vCPUs (AMD EPYC).", "a search for forms and paths with the learned potential PET-OMat-S 1.0, which only proposes structures (129 atoms): 1,786 s on 8 vCPUs (AMD EPYC).", "a stretch of the search for the lowest path, which is many r²SCAN relaxations and elastic bands, in our DFT code, 10 runs (129 atoms): 2,683 to 3,527 s each on 16 vCPUs (AMD EPYC, Intel Xeon).", "single points in HSE06, in our DFT code (129 atoms): 53 s on one H100."]}